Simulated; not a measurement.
{"series": "Ni_ad in monolayer MoS₂", "what_changes": "the biaxial strain", "about": "These values are gathered from the members' own records, and the series may have further members that aren't given here. A pair of members is compared in the methods that have both. The methods disagree on it if two put it in opposite orders, each by more than any stated margin, and it's otherwise too close to tell if one is within that margin. Signs are counted likewise. A percentage is null where the mean size is within the margin. Agreement between methods doesn't show that they're right.", "quantities": [{"quantity": "the neutral defect's formation energy, with every element from its own phase, in eV", "methods_and_checks": ["Plane-wave DFT, of single defects or pairs in free-standing monolayers, in cells of 72 to 252 sites at Γ, with no spin–orbit coupling. Each charge's lowest shape and spin was searched for, and charged cells are corrected to a lone defect. HSE06, r²SCAN+rVV10 and rev-vdW-DF2 are relaxed on their own lattices. The screened hybrid, whose exact exchange follows the sheet's screening, is a single point on HSE06's structure. X_Y is X on a site of Y, v a vacancy, ad an adatom and i an interstitial. The levels missed their lab check, by about 15% of the gap against 12 that were measured on substrates, and ordered those no better than chance. HSE06's type of doping was right in 24 of 26 cases. No formation energy was checked against a measurement."], "members": [{"member": "-2%", "note": "Its reservoir is a metal that HSE06 suits poorly.", "HSE06": 1.57, "r²SCAN+rVV10": 1.66, "rev-vdW-DF2": 1.53}, {"member": "0%", "note": "Its reservoir is a metal that HSE06 suits poorly.", "HSE06": 1.49, "r²SCAN+rVV10": 1.57, "rev-vdW-DF2": 1.45}, {"member": "+2%", "note": "Its reservoir is a metal that HSE06 suits poorly.", "HSE06": 1.41, "r²SCAN+rVV10": 1.49, "rev-vdW-DF2": 1.37}, {"member": "+4%", "note": "Its reservoir is a metal that HSE06 suits poorly.", "HSE06": 1.33, "r²SCAN+rVV10": 1.41, "rev-vdW-DF2": 1.29}], "agreement": {"margin": 0.1, "all methods": {"on_each_member's_sign": {"agree": 4, "disagree": 0}, "on_each_pair's_order": {"agree": 3, "disagree": 0, "too_close_to_tell": 3}}, "r²SCAN+rVV10 against HSE06": {"on_each_member's_sign": {"agree": 4, "disagree": 0}, "on_each_pair's_order": {"agree": 3, "disagree": 0, "too_close_to_tell": 3}, "mean_difference": 0.0825, "mean_absolute_difference_as_percent_of_the_mean_size": 5.7, "mean_absolute_difference_in_changes_between_members_as_percent_of_their_mean_size": 3.8}, "rev-vdW-DF2 against HSE06": {"on_each_member's_sign": {"agree": 4, "disagree": 0}, "on_each_pair's_order": {"agree": 3, "disagree": 0, "too_close_to_tell": 3}, "mean_difference": -0.04, "mean_absolute_difference_as_percent_of_the_mean_size": 2.8, "mean_absolute_difference_in_changes_between_members_as_percent_of_their_mean_size": 0.0}}}, {"quantity": "the (+1/0) level, in eV above the middle of each method's own gap", "methods_and_checks": ["Plane-wave DFT, of single defects or pairs in free-standing monolayers, in cells of 72 to 252 sites at Γ, with no spin–orbit coupling. Each charge's lowest shape and spin was searched for, and charged cells are corrected to a lone defect. HSE06, r²SCAN+rVV10 and rev-vdW-DF2 are relaxed on their own lattices. The screened hybrid, whose exact exchange follows the sheet's screening, is a single point on HSE06's structure. X_Y is X on a site of Y, v a vacancy, ad an adatom and i an interstitial. The levels missed their lab check, by about 15% of the gap against 12 that were measured on substrates, and ordered those no better than chance. HSE06's type of doping was right in 24 of 26 cases. No formation energy was checked against a measurement."], "members": [{"member": "-2%", "note": "HSE06's gap is 2.50 eV.", "HSE06": -0.34, "screened hybrid": -0.84, "r²SCAN+rVV10": -0.99, "rev-vdW-DF2": -1.14}, {"member": "0%", "note": "HSE06's gap is 2.22 eV.", "HSE06": -0.15, "screened hybrid": -0.68, "r²SCAN+rVV10": -0.86, "rev-vdW-DF2": -1.05}, {"member": "+2%", "note": "HSE06's gap is 1.75 eV.", "HSE06": -0.05, "screened hybrid": -0.63, "r²SCAN+rVV10": -0.78, "rev-vdW-DF2": -0.87}, {"member": "+4%", "note": "HSE06's gap is 1.29 eV.", "HSE06": 0.02, "screened hybrid": -0.58, "r²SCAN+rVV10": -0.66, "rev-vdW-DF2": -0.7}], "agreement": {"margin": 0.1, "all methods": {"on_each_member's_sign": {"agree": 2, "disagree": 0, "too_close_to_tell": 2}, "on_each_pair's_order": {"agree": 2, "disagree": 0, "too_close_to_tell": 4}}, "screened hybrid against HSE06": {"on_each_member's_sign": {"agree": 2, "disagree": 0, "too_close_to_tell": 2}, "on_each_pair's_order": {"agree": 3, "disagree": 0, "too_close_to_tell": 3}, "mean_difference": -0.552, "mean_absolute_difference_as_percent_of_the_mean_size": 394.6, "mean_absolute_difference_in_changes_between_members_as_percent_of_their_mean_size": 29.7}, "r²SCAN+rVV10 against HSE06": {"on_each_member's_sign": {"agree": 2, "disagree": 0, "too_close_to_tell": 2}, "on_each_pair's_order": {"agree": 4, "disagree": 0, "too_close_to_tell": 2}, "mean_difference": -0.693, "mean_absolute_difference_as_percent_of_the_mean_size": 494.6, "mean_absolute_difference_in_changes_between_members_as_percent_of_their_mean_size": 22.9}, "rev-vdW-DF2 against HSE06": {"on_each_member's_sign": {"agree": 2, "disagree": 0, "too_close_to_tell": 2}, "on_each_pair's_order": {"agree": 3, "disagree": 0, "too_close_to_tell": 3}, "mean_difference": -0.81, "mean_absolute_difference_as_percent_of_the_mean_size": 578.6, "mean_absolute_difference_in_changes_between_members_as_percent_of_their_mean_size": 47.5}}}]}